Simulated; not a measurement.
{"material": "amorphous B₅₅Al₂₄Ge₁₂Si₉ oxide", "nominal_atomic_percent": {"Al": 9.21, "B": 21.11, "Ge": 4.61, "O": 61.61, "Si": 3.45}, "how_its_cells_were_made": "The learned potential PET-MAD-S 1.6 cooled 6 melts of about 99 atoms (starting temperature 3300 to 3800 K) at 90 to 100 K/ps, with its pressure corrected to DFT's, to 45% of their starting temperature, and then to 300 K in a few ps. VASP, in r²SCAN+rVV10 without spin, then relaxed each glass's atoms and volume at 0 K. Springs kept the hot anions from pairing. So fast a quench leaves more disorder than a real glass has, and the composition may really crystallise or unmix.", "cell": "Number 5 of 6. One cell's values scatter about the glass's.", "atoms_in_the_cell": {"Al": 9, "B": 21, "Ge": 5, "O": 61, "Si": 3}, "structure": {"method": "A learned potential's quench, last relaxed in r²SCAN+rVV10 by our DFT code.", "cubic_cell_side_angstrom": 10.872, "positions_angstrom": {"Al": [[0.53, 8.75, 9.16], [4.7, 2.62, 10.8], [9.68, 5.43, 5.5], [3.94, 4.98, 1.85], [6.77, 4.59, 9.7], [2.3, 7.0, 0.38], [3.3, 4.36, 9.73], [9.64, 10.53, 5.57], [6.87, 6.08, 7.2]], "B": [[9.22, 9.65, 2.79], [6.19, 1.68, 4.6], [9.8, 7.46, 3.7], [1.91, 1.67, 4.33], [4.2, 9.33, 0.86], [5.59, 7.13, 3.05], [5.53, 9.42, 9.67], [7.11, 7.51, 9.72], [3.22, 5.13, 4.36], [7.05, 10.29, 5.35], [7.42, 4.71, 1.76], [8.76, 4.18, 7.74], [6.05, 8.04, 5.29], [7.17, 1.19, 10.76], [2.66, 8.86, 5.46], [0.46, 8.65, 6.63], [0.81, 7.95, 2.36], [5.81, 3.08, 2.59], [2.5, 6.71, 8.72], [1.55, 6.47, 5.69], [2.58, 2.28, 6.62]], "Ge": [[7.76, 7.37, 1.66], [2.49, 10.06, 2.86], [10.61, 2.02, 7.31], [4.9, 3.66, 6.17], [3.31, 9.31, 8.1]], "O": [[7.0, 0.6, 4.61], [5.37, 7.21, 4.39], [7.95, 3.78, 8.7], [9.99, 3.62, 7.42], [3.59, 3.01, 7.16], [3.15, 5.46, 0.34], [0.95, 7.02, 1.43], [2.76, 5.13, 3.1], [3.05, 2.77, 10.36], [8.15, 5.8, 2.25], [4.82, 3.39, 1.62], [2.84, 8.91, 4.14], [2.75, 5.99, 5.33], [9.54, 3.95, 4.61], [10.14, 1.16, 0.28], [7.29, 4.56, 0.45], [5.59, 2.04, 3.41], [1.83, 9.86, 8.76], [7.7, 1.73, 1.06], [8.11, 10.08, 6.17], [9.71, 10.03, 3.94], [4.25, 4.26, 4.67], [1.61, 7.93, 5.97], [5.1, 4.12, 9.79], [0.26, 9.87, 6.14], [1.95, 0.76, 3.33], [9.64, 1.87, 2.92], [9.1, 6.84, 4.62], [0.26, 7.57, 3.59], [10.79, 8.05, 7.67], [7.96, 0.37, 9.96], [8.81, 10.42, 1.79], [1.44, 2.14, 7.35], [10.17, 9.63, 9.98], [5.99, 2.36, 5.77], [5.72, 4.83, 7.11], [5.91, 1.47, 10.44], [3.88, 10.26, 1.84], [3.34, 9.58, 6.35], [5.17, 6.15, 2.24], [8.49, 5.3, 6.9], [3.45, 8.25, 0.62], [9.99, 1.48, 5.63], [6.62, 7.52, 6.38], [6.98, 6.3, 9.02], [1.55, 7.28, 9.65], [4.7, 10.05, 8.77], [3.43, 7.54, 8.16], [10.02, 0.86, 8.41], [9.12, 8.22, 2.58], [6.44, 8.1, 2.48], [0.95, 2.66, 4.27], [7.9, 7.57, 10.83], [2.76, 1.66, 5.4], [6.08, 9.38, 5.03], [1.12, 9.28, 2.12], [6.92, 3.86, 2.72], [6.48, 8.57, 9.18], [2.55, 5.39, 8.57], [0.44, 5.82, 5.92], [5.35, 9.56, 0.14]], "Si": [[10.21, 2.56, 4.26], [9.13, 1.15, 1.56], [9.6, 0.25, 9.88]]}}, "density": {"method": "The volume that VASP's r²SCAN+rVV10 gave after the learned potential's quench.", "known_error": "It was 4% from the measured density (root mean square) in 45 oxide glasses and dense films.", "g_per_cm3": 2.45}, "thermal_conductivity": {"method": "Calculated by the harmonic theory of Allen and Feldman, in r²SCAN+rVV10 without spin, by our plane-wave PAW DFT code. That relaxed the cell's atoms again at its volume, to 0.003 eV/Å, and found its force constants by perturbation theory, at 500 eV and Γ. They were interpolated to 4×4×4 wavevectors, with the long-ranged forces of the Born charges. A mode's diffusivity sums its couplings to the others by the heat flux, and we gave that sum's delta function a Gaussian's standard deviation of 1.8 meV, which is four spacings of the lower half of the modes. The modes have Bose–Einstein statistics, and the structure is frozen at every temperature. Anharmonicity, the long free paths of sound waves, any electrons' heat and a film's interfaces are left out.", "known_error": "It usually reads low, and it failed its check on films. For about 55 bulk oxide glasses at room temperature, it gave a median 0.8 of the measured value, and 0.65 to 1.1 for eight in ten. About a quarter of those were measured as diffusivities, which we multiplied by our own heat capacities. For 19 oxide and nitride films the median was 0.8 too, but that range was 0.5 to 1.6, and it predicted the changes between one laboratory's films no better than assuming none. In–Zn and In–Ga–Zn oxides read 0.45 to 0.75, and no oxide of Hf or Zr could be checked. Other temperatures are nearly unchecked, and the cold values can be much lower still, as Si₃N₄'s was at 100 K.", "at_300_k_w_per_m_k": 0.549, "along_x_y_and_z_at_300_k_w_per_m_k": [0.469, 0.595, 0.585], "by_temperature_w_per_m_k": {"100 K": 0.3, "150 K": 0.394, "200 K": 0.461, "250 K": 0.511, "300 K": 0.549, "400 K": 0.606, "500 K": 0.645, "600 K": 0.672}}, "dielectric_response": {"method": "Perturbation theory in r²SCAN+rVV10 by our DFT code, on a shifted 2×2×2 mesh, with the ions' part from the harmonic modes at Γ. One soft mode can dominate that part in a cell.", "known_error": "These weren't themselves checked against measurements. In 356 oxide cells both constants were a median 2% above those of a method in VASP, whose static constant erred by about 25% against measured oxides. That one was 1.6 to 1.8 times too high for five of nine films with much La or Zr, and only 0.4 to 0.6 of the four highest measured constants, those of Nb₂O₅, SrTa₂O₆, LaLuO₃ and a bismuth borate.", "electronic_dielectric_constant": 2.33, "static_dielectric_constant": 4.38, "mean_born_charges_e": {"Al": 2.68, "B": 2.17, "Ge": 3.24, "O": -1.57, "Si": 3.28}}, "run_times": ["r²SCAN+rVV10 relaxation, perturbation theory with a field and Allen–Feldman sums in our DFT code (99 atoms): 392 s on 16 vCPUs (AMD EPYC)."]}